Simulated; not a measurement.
{"formula": "VMo5Si2", "space_group": "P-4m2", "property": "plasma frequency and Fermi velocity", "method": {"name": "r²SCAN", "program": "The DFT code and BoltzTraP2 26.3.1", "known_error": "In our tests on 28 metals, its plasma frequencies missed the measured ones by 13% in the median and were mostly too high, most of all in the magnets Fe and FeSn, at 1.7 and 2.6 times the measured."}, "notes": ["BoltzTraP2 interpolated the bands from 180 irreducible k-points. The sums over the Fermi surface are at 300 K, without spin–orbit coupling. The plasma frequency is Drude's, unscreened. All electrons are taken to have one mean free path λ, which isn't calculated. Correlations that make electrons heavier are left out."], "values": {"plasma_frequency_eV": 5.16, "rms_fermi_velocity_1e5_m_per_s": 5.53, "resistivity_times_mean_free_path_1e-16_ohm_m2": 10.4, "lowest_plasma_frequency_eV": 4.95, "highest_plasma_frequency_eV": 5.27, "resistivity_times_mean_free_path_along_best_axis_1e-16_ohm_m2": 10.1, "resistivity_times_mean_free_path_along_worst_axis_1e-16_ohm_m2": 11.2}, "structure": {"cell": {"a": 4.877, "c": 4.798}, "sites": [["V", "1a", 0, 0, 0], ["Mo", "1d", 0, 0, 0.5], ["Mo", "4k", 0.2493, 0.5, 0.2496], ["Si", "2g", 0, 0.5, 0.7537]], "relaxed_in": "r²SCAN", "starting_structure": "a calculated one from the Open Quantum Materials Database"}, "ground_state": {"method": "r²SCAN", "program": "dft", "energy_above_hull_meV_per_atom": 0, "magnetic_order": "none"}, "notes_on_the_results": {"notes": ["The plasma frequency is 5.27 eV in the ab plane and 4.95 along c, with a root mean square of 5.16. On their own k-mesh, these sums have 0.48 states per eV and atom at the Fermi level.", "The resistivity times λ is 10.1 × 10⁻¹⁶ Ω m² in the ab plane and 11.2 along c, with a harmonic mean of 10.4."]}, "run_times": {"this_property": ["r²SCAN single point with band energies, 2 runs (8 atoms, 392 k-points): 16 s (bands at 75 k-points) and 19 s (bands at 180 k-points) on 4 vCPUs (AMD EPYC).", "r²SCAN single point with band energies (8 atoms, 392 k-points, bands at 320 k-points): 15 s on 16 vCPUs (AMD EPYC).", "BoltzTraP2, band interpolation and Boltzmann transport, 2 runs (8 atoms, 6 bands): 4 s (75 irreducible k-points) and 5 s (180 irreducible k-points) on 4 vCPUs (Intel Xeon).", "Together these used 6.9 vCPU-minutes."]}}